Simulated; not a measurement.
{"formula": "Hg2Ru2O7", "space_group": "Fd-3m", "property": "electric field gradients and quadrupole couplings", "method": {"name": "r²SCAN", "program": "dft", "known_error": "These runs use the DFT code's usual PAW data, as the ground state did."}, "notes": ["The gradients are for atoms at rest. Vzz is the tensor's principal value of largest size. A coupling is the size of eQVzz/h, for the isotope's tabulated quadrupole moment Q (Stone, IAEA, INDC(NDS)-0833, 2021). A site's number counts its element's sites in the structure's order.", "Spin–orbit coupling is left out, which can move the gradients at and beside Hg. In our tests it moved some heavy elements' by next to nothing, and Bi's in Bi₂Se₃ by over half.", "We haven't compared a gradient at Hg with measurement, so the known error doesn't cover it.", "The gradient at Ru depends on how its open d shell is filled, which spin–orbit coupling, left out here, can change. In our tests on four salts of Fe with nearly degenerate d orbitals, the splittings were mostly 1.6 to 3 times too large.", "The remaining notes are on the crystal's structure and ground state.", "The ground state's band edges weren't searched for again with spin–orbit coupling, so its gap with that may be too wide. The ground state's two gaps alone don't show whether spin–orbit coupling has inverted the bands.", "The magnetic orders were compared without spin–orbit coupling, which is strong on Ru, and can change which is lowest.", "r²SCAN can choose the wrong magnetic order, or give one to a crystal that really has none."], "caution": "The crystal's structure or ground state is in some doubt; see the notes after the results.", "structure": {"origin_choice": 2, "cell": {"a": 10.225}, "sites": [["Hg", "16c", 0, 0, 0], ["Ru", "16d", 0.5, 0.5, 0.5], ["O", "8a", 0.125, 0.125, 0.125], ["O", "48f", 0.4333, 0.125, 0.125]], "relaxed_in": "r²SCAN", "starting_structure": "a measured one from the Crystallography Open Database"}, "values": {"sites": {"Hg": {"Vzz_1e21_V_per_m2": -23.8, "asymmetry": 0.11, "Vzz_axis": "along ⟨111⟩ (towards a neighbouring O)", "isotope": "201Hg", "quadrupole_coupling_size_MHz": 222, "highest_NQR_line_MHz": 111}, "Ru": {"Vzz_1e21_V_per_m2": -1.05, "asymmetry": 0.29, "isotope": "101Ru", "quadrupole_coupling_size_MHz": 11.7, "highest_NQR_line_MHz": 3.44}, "O1": {"Vzz_1e21_V_per_m2": 0.081, "asymmetry": 0.05, "isotope": "17O", "quadrupole_coupling_size_MHz": 0.05, "highest_NQR_line_MHz": 0.015}, "O2": {"Vzz_1e21_V_per_m2": 7.02, "asymmetry": 0.64, "isotope": "17O", "quadrupole_coupling_size_MHz": 4.34, "highest_NQR_line_MHz": 1.22}}}, "ground_state": {"method": "r²SCAN", "program": "dft", "energy_above_hull_meV_per_atom": 0, "magnetic_order": "antiferromagnetic"}, "notes_on_the_results": {"notes": ["Among the atoms of Hg, Vzz lies along 4 different directions.", "The gradients are those of the magnetic state, whose order, uneven filling of the orbitals or slight distortion can give a site a gradient or an asymmetry that the structure's symmetry forbids. Where it makes a site's atoms differ, the largest is given. Vzz runs from +6.18 to +7.02 at O2. An NQR line leaves out the hyperfine field of that order, which would split it.", "The remaining notes are on the crystal's structure and ground state.", "In its magnetic order, a distortion shifts atoms by up to 0.05 Å, which is averaged out in the structure that is given.", "Without a U, the gap in r²SCAN of a compound with moments on an open d shell can be several times too narrow."]}, "run_times": {"this_property": ["r²SCAN single point with electric field gradients (44 atoms, 245 k-points, spin-polarised): 89 s on 16 vCPUs (Intel Xeon).", "r²SCAN single point with electric field gradients on a coarser k-mesh as a check (44 atoms, 96 k-points, spin-polarised): 83 s on 16 vCPUs (Intel Xeon).", "Together these used 46 vCPU-minutes."]}}